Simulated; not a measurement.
{"formula": "La4AgAl", "space_group": "P4/mmm", "property": "magnetic moments under pressure", "method": {"name": "r²SCAN, from cells of slightly less and more volume with the shape and atoms relaxed, at 0 K", "program": "dft", "known_error": "In our tests of r²SCAN on three strongly magnetic metals, the net moment's fall with pressure was within 12% of the measured one in two of them, but three times too small in YFe₂, and in 29 crystals whose d ln m/d ln V was 1 or more, another meta-GGA found no magnetic order in half, and typically differed by a factor of two in the rest."}, "notes": ["The remaining notes are on the crystal's structure and ground state.", "r²SCAN can give a metal moments that are too large, or that the real one lacks, and can choose the wrong order."], "caution": "The crystal's structure or ground state is in some doubt; see the notes after the results.", "values": {"log_moment_slope_with_log_volume": 0.95, "hydrostatic_bulk_modulus_GPa": 35.3}, "structure": {"cell": {"a": 3.866, "c": 12.651}, "sites": [["La", "2g", 0, 0, 0.3566], ["La", "2h", 0.5, 0.5, 0.1467], ["Ag", "1a", 0, 0, 0], ["Al", "1d", 0.5, 0.5, 0.5]], "relaxed_in": "r²SCAN", "starting_structure": "a calculated one from the Alexandria database"}, "ground_state": {"method": "r²SCAN", "program": "dft", "energy_above_hull_meV_per_atom": 42, "magnetic_order": "ferromagnetic", "kind_of_order_is_decided_in_this_method": false}, "notes_on_the_results": {"notes": ["With 2% less and more volume (steps of 0.02 in ln V), and the shape and atoms relaxed, in the same magnetic order, the pressure changes by +0.72 and −0.70 GPa, which is a bulk modulus of 35.3 GPa. Each 1% of volume changes a by 0.24% and c by 0.53%.", "The integral of the spin density's size, which is 0.48 μB per atom, changes by −2.18% when squeezed and by +1.64% when stretched, so d ln m/d ln V is 0.95. The net moment changes by −0.055 and +0.041 μB per formula unit.", "The remaining notes are on the crystal's structure and ground state.", "The magnetic order is undecided, since the lowest states are too close to rank with confidence."]}, "run_times": {"this_property": ["r²SCAN relaxation in a fixed cell, 7 runs (6 atoms, 486 k-points, spin-polarised): from 8 s (1 step) to 36 s (3 steps) on 16 vCPUs, summing to 2.7 min."]}}